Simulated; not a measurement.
{"formula": "Rb2LiAmCl6", "space_group": "Fm-3m", "property": "band gap", "method": {"name": "HSE06, without phonons or spin–orbit coupling", "program": "our DFT code", "known_error": "We have no test on such magnets, and in our tests on four magnetic dioxides of actinides HSE06 missed the measured gap by 0.3 eV on average."}, "notes": ["Whether the gap is direct is judged in the zone of the magnetic cell, which is twice as large as the crystal's primitive cell and folds its bands.", "With americium this gap may depend on the code: in our one test, of its diiodide, VASP's was 0.4 eV narrower than our DFT code's.", "Spin–orbit coupling, which is left out, splits a partly filled f shell, and may change this gap markedly.", "The remaining notes are on the crystal's structure and ground state.", "Nearly all the compounds of Am from which the hull is built are copies of like elements' compounds, so a missing competing phase is likelier than usual.", "A partly filled 5f shell has several states in r²SCAN, and a calculation can end in one that is up to 0.1 eV per atom above the lowest, with another gap and another ranking of the magnetic orders. In our tests against measurement, r²SCAN bound trivalent americium too weakly, by about 0.8 eV for each Am atom, and tetravalent by 0.4. So it can make americium divalent where it really isn't.", "The ground state's moments on americium are the spins alone, without the orbital moments that spin–orbit coupling brings. In trivalent americium, the usual kind, the orbital moment cancels the spin, so americium may really have no moment.", "r²SCAN puts the filled 5f levels of americium too high and the empty ones too low, so the real gap may be much wider than r²SCAN's, as it was by 1.5 to 2 eV in our tests of three dioxides.", "r²SCAN+rVV10 can choose the wrong magnetic order, or give one to a crystal that really has none."], "caution": "The crystal's structure or ground state is in some doubt; see the notes after the results.", "structure": {"cell": {"a": 10.375}, "sites": [["Rb", "8c", 0.25, 0.25, 0.25], ["Li", "4a", 0, 0, 0], ["Am", "4b", 0.5, 0.5, 0.5], ["Cl", "24e", 0.242, 0, 0]], "relaxed_in": "r²SCAN+rVV10", "starting_structure": "a guess, made by putting other elements into another crystal's structure, with its cell estimated from like compounds, by learned potentials and a fit to DFT's volumes"}, "values": {"band_gap_eV": 2.98, "gap_type": "indirect", "least_direct_gap_eV": 3.1, "band_gap_with_spin_orbit_eV": null}, "ground_state": {"method": "r²SCAN+rVV10", "program": "our DFT code", "energy_above_hull_meV_per_atom": 42, "band_gap_eV": 0.57, "band_gap_with_spin_orbit_eV": 0.47, "magnetic_order": "antiferromagnetic", "kind_of_order_is_decided_in_this_method": false}, "notes_on_the_results": {"notes": ["HSE06 with spin–orbit coupling isn't set up here for magnets. The change that the coupling makes in r²SCAN+rVV10 would leave a gap of 2.89 eV, but what it does to this partly filled shell there needn't hold in HSE06.", "The remaining notes are on the crystal's structure and ground state.", "The magnetic order is undecided, since the lowest states are too close to rank with confidence.", "A distortion to a lower symmetry strains the crystal by up to 1.1% and shifts atoms by up to 0.03 Å, which is averaged out in the structure that is given."]}, "run_times": {"this_property": ["Our DFT code, HSE06 single point with band energies, 2 runs (20 atoms, 15 k-points, bands at 7 k-points, spin-polarised): 9.4 to 14 min each on 16 vCPUs (Intel Xeon).", "Our DFT code, PBEsol+U single point, 2 runs (20 atoms, 4 k-points, spin-polarised): 14 to 20 s each on 4 vCPUs (Intel Xeon).", "Our DFT code, PBEsol+U search for the lowest filling of the orbitals (20 atoms, 4 k-points, spin-polarised, light settings): 63 s on 4 vCPUs (Intel Xeon).", "Together these used 6.4 vCPU-hours."]}}